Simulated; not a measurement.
{"formula": "C26H28CoN2O10", "space_group": "P-1", "property": "Bader charges", "method": {"name": "r²SCAN+rVV10, with Bader's analysis of the density", "program": "our DFT code", "known_error": "In our tests on over 100 crystals, our DFT code's and VASP's mean charges of an element differed by 0.01 e in the median, and by about 0.3 e at most, in perchlorates, where our DFT code's match a calculation with all the electrons."}, "notes": ["Sites are numbered by element in the order of the structure's list, and are given only where an element's atoms differ by 0.05 e or more.", "A Bader charge is not an oxidation state: in a salt it's usually smaller, and in an alloy it also counts how the atoms share the space.", "Our own script averages the atoms' charges, and gives any maximum of the density on a bond between two like atoms of a non-metal or metalloid to those atoms.", "The remaining notes are on the crystal's structure and ground state.", "Without a U, the gap in r²SCAN+rVV10 of a compound with moments on an open d shell can be several times too narrow.", "r²SCAN+rVV10 can choose the wrong magnetic order, or give one to a crystal that really has none."], "caution": "The crystal's structure or ground state is in some doubt; see the notes after the results.", "values": {"mean_charges_e": {"N": -1.33, "H": 0.23, "Co": 1.43, "C": 0.28, "O": -1.25}, "charges_of_unlike_sites_e": {"H1": 0.07, "H2": 0.07, "H3": 0.09, "H4": 0.63, "H5": 0.04, "H6": 0.64, "H7": 0.06, "H8": 0.65, "H9": 0.07, "H10": 0.04, "H11": 0.08, "H12": 0.65, "H13": 0.06, "H14": 0.12, "C1": 0.53, "C2": -0.01, "C3": -0.03, "C4": 1.74, "C5": -0.03, "C6": -0.01, "C7": -0.04, "C8": -0.02, "C9": 0.55, "C10": -0.03, "C11": 0.48, "C12": -0.02, "C13": 0.5, "O1": -1.29, "O2": -1.26, "O3": -1.26, "O4": -1.28, "O5": -1.16}, "mean_basin_volumes_Å3": {"N": 12.3, "H": 4.8, "Co": 9.2, "C": 9.3, "O": 16.1}}, "structure": {"cell": {"a": 6.194, "b": 6.866, "c": 15.363, "alpha": 98.64, "beta": 95.66, "gamma": 115}, "sites": [["N", "2i", 0.1808, 0.1291, 0.1326], ["H", "2i", 0.0003, 0.6336, 0.3078], ["H", "2i", 0.0557, 0.1349, 0.3408], ["H", "2i", 0.1375, 0.9479, 0.8194], ["H", "2i", 0.1047, 0.6784, 0.9364], ["H", "2i", 0.1477, 0.6782, 0.4682], ["H", "2i", 0.1537, 0.337, 0.9233], ["H", "2i", 0.1424, 0.181, 0.5884], ["H", "2i", 0.2702, 0.7869, 0.0314], ["H", "2i", 0.2641, 0.6954, 0.749], ["H", "2i", 0.3023, 0.5793, 0.5811], ["H", "2i", 0.299, 0.2339, 0.7505], ["H", "2i", 0.3803, 0.2867, 0.9318], ["H", "2i", 0.3838, 0.8651, 0.599], ["H", "2i", 0.483, 0.7819, 0.9031], ["Co", "1a", 0, 0, 0], ["C", "2i", 0.0563, 0.1099, 0.1999], ["C", "2i", 0.1639, 0.1546, 0.2887], ["C", "2i", 0.187, 0.6705, 0.3309], ["C", "2i", 0.2409, 0.6648, 0.1713], ["C", "2i", 0.2703, 0.6956, 0.4211], ["C", "2i", 0.3384, 0.6935, 0.2681], ["C", "2i", 0.3313, 0.2249, 0.6123], ["C", "2i", 0.4115, 0.2208, 0.309], ["C", "2i", 0.4211, 0.2033, 0.1527], ["C", "2i", 0.4186, 0.2519, 0.7021], ["C", "2i", 0.4558, 0.744, 0.5992], ["C", "2i", 0.4583, 0.7504, 0.7607], ["C", "2i", 0.4874, 0.2548, 0.5504], ["O", "2i", 0.0132, 0.5727, 0.1469], ["O", "2i", 0.199, 0.8209, 0.978], ["O", "2i", 0.2431, 0.28, 0.96], ["O", "2i", 0.3918, 0.7379, 0.1208], ["O", "2i", 0.3882, 0.2325, 0.4644]], "relaxed_in": "r²SCAN+rVV10", "starting_structure": "a measured one from the Crystallography Open Database"}, "ground_state": {"method": "r²SCAN+rVV10", "program": "our DFT code", "energy_above_hull_meV_per_atom": 168, "magnetic_order": "ferromagnetic", "kind_of_order_is_decided_in_this_method": false}, "notes_on_the_results": {"notes": ["The remaining notes are on the crystal's structure and ground state.", "The magnetic order is undecided, since the lowest states are too close to rank with confidence."]}, "run_times": {"this_property": ["Our DFT code, r²SCAN+rVV10 single point with Bader charges (67 atoms, 72 k-points, spin-polarised): 4.1 min on 16 vCPUs (AMD EPYC)."]}}